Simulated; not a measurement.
{"formula": "LuAgO2", "space_group": "R-3m", "property": "Seebeck coefficient against doping and temperature", "of": {"carriers": "electrons"}, "method": {"name": "Boltzmann equation at a constant relaxation time, on HSE06's bands with spin–orbit coupling, as our own script fitted them to its levels and r²SCAN's", "program": "The DFT code and BoltzTraP2 26.3.1", "known_error": "In our only tests with gaps over 1 eV in r²SCAN, on three oxides and TiCoSb, whose gaps reach 2.2 eV, it fell short of all 14 measured coefficients, typically by a third."}, "notes": ["BoltzTraP2 interpolated the bands from 505 k-points that symmetry leaves distinct, and misses further points near the edges by about 1 meV.", "Each mass is that of one parabolic band with as many electrons and the same conductivity or Seebeck coefficient.", "The values without an axis are for grains of all orientations side by side.", "While one sign of carrier conducts, the coefficient depends on how the relaxation time changes with energy, and not on its length. The second set of values has scattering in proportion to the density of states, which in doped crystals missed measurements by more, nearly always falling short, and sometimes had the wrong sign.", "The highest power factor is sought among the dopings of 10¹⁷ to 10²¹ per cm³ that give the coefficient the carriers' own sign, and leave the Fermi level within 0.5 eV of the gap.", "Doping only moves the Fermi level in the static crystal's bands, which is crude at 10²¹ per cm³. Phonon drag and polarons are left out, and whether the crystal can be so doped or so heated isn't calculated.", "The remaining notes are on the crystal's structure and ground state.", "r²SCAN puts Cu's and Ag's filled d levels too high, so such a compound's gap is typically 0.8 to 1.5 eV too narrow, and can close."], "structure": {"cell": {"a": 3.4, "c": 18.7}, "sites": [["Ag", "3a", 0, 0, 0], ["Lu", "3b", 0, 0, 0.5], ["O", "6c", 0, 0, 0.1106]], "relaxed_in": "r²SCAN", "starting_structure": "a calculated one from the Materials Project"}, "values": {"net_doping_per_cm3": [1e+18, 1e+19, 1e+20, 1e+21], "seebeck_coefficient_microvolt_per_K": {"300 K": [-425, -233, -81, -20], "600 K": [-517, -321, -143, -41], "900 K": [-573, -376, -189, -66]}, "seebeck_coefficient_with_scattering_by_density_of_states_microvolt_per_K": {"300 K": [-373, -186, -50, -2], "600 K": [-464, -269, -98, -4], "900 K": [-515, -319, -135, -8]}, "seebeck_coefficient_by_axis_microvolt_per_K": {"a": {"300 K": [-424, -232, -80, -19], "600 K": [-515, -319, -140, -39], "900 K": [-570, -372, -186, -67]}, "c": {"300 K": [-426, -234, -82, -21], "600 K": [-519, -323, -145, -43], "900 K": [-575, -378, -192, -65]}}, "conductivity_over_relaxation_time_1e18_per_ohm_m_s": {"300 K": [0.051, 0.51, 4.8, 34], "600 K": [0.049, 0.48, 4.6, 33], "900 K": [0.046, 0.46, 4.4, 32]}, "conductivity_over_relaxation_time_by_axis_1e18_per_ohm_m_s": {"a": {"300 K": [0.034, 0.34, 3.1, 21], "600 K": [0.032, 0.32, 3.0, 20], "900 K": [0.03, 0.3, 2.8, 20]}, "c": {"300 K": [0.086, 0.85, 8.1, 61], "600 K": [0.082, 0.82, 7.9, 60], "900 K": [0.078, 0.78, 7.5, 57]}}, "fermi_level_above_the_conduction_band_bottom_eV": {"300 K": [-0.06, 0.0, 0.12, 0.5], "600 K": [-0.18, -0.06, 0.1, 0.49], "900 K": [-0.32, -0.14, 0.07, 0.46]}, "conductivity_mass_in_electron_masses": {"300 K": [0.55, 0.55, 0.59, 0.82], "600 K": [0.58, 0.58, 0.61, 0.84], "900 K": [0.62, 0.62, 0.64, 0.88]}, "seebeck_mass_in_electron_masses": {"300 K": [0.59, 0.59, 0.61, 0.67], "600 K": [0.6, 0.6, 0.61, 0.69], "900 K": [0.62, 0.62, 0.63, 0.75]}, "highest_power_factor_over_relaxation_time_1e10_W_per_m_K2_s": {"300 K": 3.5, "600 K": 9.5, "900 K": 17}, "doping_at_that_power_factor_per_cm3": {"300 K": 4e+19, "600 K": 1e+20, "900 K": 2e+20}, "seebeck_coefficient_at_that_power_factor_microvolt_per_K": {"300 K": -130, "600 K": -136, "900 K": -139}, "gap_of_these_bands_eV": 3.47}, "ground_state": {"method": "r²SCAN", "program": "dft", "energy_above_hull_meV_per_atom": 0, "magnetic_order": "none"}, "notes_on_the_results": {"notes": ["The bands are r²SCAN's, corrected by a fit to HSE06's own levels at 62 k-points. Near the edges the fit misses a point that is left out of it by about 2 meV, on average.", "The bands have a gap of 3.47 eV, against a gap of 2.42 eV in r²SCAN with spin–orbit coupling.", "Within 0.3 eV of their bottom, the conduction bands have minima at Γ (one valley)."]}, "run_times": {"this_property": ["r²SCAN+SOC single point with band energies, 4 runs (4 atoms, 196 k-points): from 8 s (bands at 14 k-points) to 13 s (bands at 56 k-points) on 4 vCPUs (AMD EPYC), summing to 46 s.", "r²SCAN+SOC single point with band energies, 2 runs (4 atoms, 196 k-points): 10 s (bands at 178 k-points) and 11 s (bands at 169 k-points) on 16 vCPUs (AMD EPYC).", "Gaussian-process model of a hybrid's correction to the bands, 3 runs: 1 to 2 s each on 4 vCPUs (Intel Xeon), summing to 5 s.", "HSE06+SOC single point with band energies, 2 runs (4 atoms, 100 k-points, light settings): 38 s (bands at 28 k-points) and 43 s (bands at 20 k-points) on 16 vCPUs (AMD EPYC).", "BoltzTraP2, band interpolation and Boltzmann transport (4 atoms, 4 bands, 505 irreducible k-points): 9 s on 4 vCPUs (Intel Xeon).", "BoltzTraP2, band interpolation and search for valleys (4 atoms, 4 bands, 505 irreducible k-points): 7 s on 4 vCPUs (AMD EPYC).", "Together these used 32 vCPU-minutes."]}}